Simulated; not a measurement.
{"formula": "Zn3TeSe2", "space_group": "Cc", "property": "point defect", "of": {"defect": "F on Se's site", "site": ["Se", "4a", 0.39, 0.2541, 0.6326]}, "method": {"name": "HSE06 supercell at one k-point, with the atoms held where r²SCAN+rVV10 left them after a search in PBEsol, and corrected for its size", "program": "VASP 6.6.1, with our DFT code for the band gap and the permittivities, and pydefect 0.10.1 for the correction", "known_error": "Twenty donors' levels were 0.13 eV from measured ones on average, but the eight deeper than 0.1 eV were 0.3 off and the worst 1.2."}, "notes": ["Only the nearest neighbours are listed, so longer bonds may be left out.", "The remaining notes are on the crystal's structure and ground state.", "The gap in r²SCAN+rVV10 is typically 20 to 30% too narrow, by our tests.", "With spin–orbit coupling a gap in r²SCAN+rVV10 is usually too narrow, so it needn't be nearer the real one than the gap without."], "values": {"host_band_gap_eV": 2.27, "stable_charges": [1, -1], "transition_levels": [{"charges": "+1/-1", "above_valence_band_eV": 1.69, "below_conduction_band_eV": 0.58}]}, "structure": {"cell": {"a": 7.088, "b": 12.278, "c": 7.086, "beta": 109.43}, "sites": [["Zn", "4a", 0, 0.0824, 0], ["Zn", "4a", 0.0215, 0.2409, 0.5016], ["Zn", "4a", 0.0264, 0.4066, 0.0202], ["Te", "4a", 0.3911, 0.0853, 0.1315], ["Se", "4a", 0.39, 0.2541, 0.6326], ["Se", "4a", 0.3912, 0.4172, 0.1319]], "relaxed_in": "r²SCAN+rVV10", "starting_structure": "a calculated one from the Alexandria database"}, "ground_state": {"method": "r²SCAN+rVV10", "program": "our DFT code", "energy_above_hull_meV_per_atom": 14, "magnetic_order": "none"}, "notes_on_the_results": {"notes": ["Charges from +1 to −1 were calculated, in a supercell of 48 atoms whose images lie 10.8 Å apart. There, at one mean-value k-point, away from Γ, VASP relaxed 13 defect structures with PBEsol, and then, with r²SCAN+rVV10, the best at each charge that the defect held. A relaxation stops, often at its first step in the second functional, once it is predicted to gain under 4 meV more in the first or 8 meV in the second, and that gain is counted. One that runs out of steps may have up to 50 meV left. The size correction (after Kumagai and Oba) uses a static permittivity of 9.8. Of two sites it is on the one that is lowest at a charge of +1, by 0.07 eV in PBEsol. Its other charges were started only there, and on another site its levels may differ.", "VASP then ran HSE06 on three of the defect's structures and on the perfect cell, with the atoms held. Those are the states that were stable in r²SCAN or might become so, and the hybrid hasn't tested any other charge. The valence-band top is the perfect cell's highest level, moved by r²SCAN's step from its k-point to the true top, and the gap of 2.3 eV is HSE06's by our DFT code. These values leave out spin–orbit coupling, which narrows the ground state's gap by 0.16 eV.", "As the Fermi level rises through the gap, the defect's charge goes from +1 to −1. (+1/−1) lies 1.69 eV above the valence-band top and 0.58 eV below the conduction-band bottom. It takes more than one electron at once (negative U), and there the charge 0 lies 0.53 eV higher.", "Counting from the valence-band top, the study from r²SCAN+rVV10's energies, in the same gap, has (+1/−1) at 1.51 eV.", "At a charge of +1, it has 2 Zn at 2.02 Å, where Se had 4 Zn at 2.46 Å (of which 2 Zn are now 3.21 to 3.48 Å away), and lies 0.6 Å off the site. At a charge of −1, it has 2 Zn at 1.98 to 2.01 Å, where Se had 4 Zn at 2.46 Å (of which 2 Zn are now 2.73 to 3.18 Å away), and lies 1.1 Å off the site, and one Zn atom has moved 1.2 Å off its site."]}, "run_times": {"this_property": ["Our DFT code, r²SCAN single point (12 atoms, 36 k-points): 19 s on 4 vCPUs (Intel Xeon Platinum 8259CL).", "Our DFT code, r²SCAN single point (12 atoms, 135 k-points): 13 s on 16 vCPUs (Intel Xeon).", "Our DFT code, r²SCAN single point with band energies (12 atoms, 36 k-points, bands at 64 k-points): 9 s on 16 vCPUs (AMD EPYC).", "Our DFT code, r²SCAN single point with band energies, 2 runs (12 atoms): 10 s (36 k-points, bands at 5 k-points) and 36 s (4×4×4 k-mesh, bands at 4 k-points) on 4 vCPUs.", "Our DFT code, HSE06 single point (12 atoms, 36 k-points): 76 s on 16 vCPUs (AMD EPYC).", "Our DFT code, r²SCAN DFPT Γ-point phonons, permittivity and Born charges with their ground state (12 atoms, 60 k-points, 6×6×6 k-mesh for the density and further k-points of its own for the field's response): 10 s on one H100 GPU.", "pydefect, finite-size charge corrections, 14 runs: 2 to 3 s each on 4 vCPUs, summing to 36 s.", "Its runs, timed or not, include those on the perfect crystal, and the semilocal search for the defect's structures."]}}